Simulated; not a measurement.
{"formula": "In3CrCl6", "space_group": "R-3c", "property": "magnetic ground state among collinear orders", "method": {"name": "r²SCAN+U+rVV10 (U = 1 eV on Cr)", "program": "dft", "known_error": "On oxides and halides with a U in our tests, it told rightly whether a magnet has a net moment or is an antiferromagnet in 158 of 184, missed measured ordered moments by 0.3 μB on average, and gave an order to 10 of 11 that really have none. Its competing phases and elements may have used any of our builds. Put on one zero, their energies agreed within 0.13 meV per atom in nine of ten, but about one magnetic run in fifty ended in another state."}, "notes": ["The moments are spins alone, and a site's is that within a sphere whose radius is about 0.4 of its atom's shortest bond.", "In our tests on five chlorides and bromides, the gap in r²SCAN with a U was up to 1.5 eV too narrow."], "caution": "Some of these results are doubtful; see the notes after them.", "structure": {"cell": {"a": 11.913, "c": 13.546}, "sites": [["In", "18e", 0.3761, 0, 0.25], ["Cr", "6b", 0, 0, 0], ["Cl", "36f", 0.0197, 0.17, 0.3972]], "relaxed_in": "r²SCAN+U+rVV10 (U = 1 eV on Cr)", "starting_structure": "a calculated one from the Alexandria database"}, "values": {"magnetic_order": "ferromagnetic", "kind_of_order_is_decided_in_this_method": false, "net_moment_μB_per_formula_unit": 3.0, "magnetisation_T": 0.13, "site_moments_μB": {"Cr": 2.77}, "list_of_orders": [{"order": "parallel spins", "energy_meV_per_magnetic_atom": 0}, {"order": "spins opposed in all of the Cr–Cr pairs at 6.77 Å and 1/3 at 7.24 Å", "energy_meV_per_magnetic_atom": 0.2}, {"order": "spins opposed in all of the Cr–Cr pairs at 6.77 Å and all at 7.24 Å", "energy_meV_per_magnetic_atom": 0.2}, {"order": "spins opposed in half of the Cr–Cr pairs at 6.77 Å and half at 7.24 Å", "energy_meV_per_magnetic_atom": 0.5}]}, "ground_state": {"method": "r²SCAN+U+rVV10", "program": "dft", "energy_above_hull_meV_per_atom": 52}, "notes_on_the_results": {"notes": ["By their coarse meshes of k-points, the list's energies can be several meV off.", "The magnetic order is undecided, since the lowest states are too close to rank with confidence. One of them has opposed spins and no net moment, and the values are for another.", "This is the lowest state found from nine collinear starts. The list's distances and energies, per Cr, are from rougher runs with fewer k-points, on the structure relaxed from parallel spins. The gap depends on the order: in r²SCAN+U+rVV10 and on the same k-points, another state, with opposed spins and no net moment, has a gap that is 0.09 eV wider. The list leaves out further states, from +1.5 up."]}}